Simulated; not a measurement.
{"formula": "Zr5Fe4Ag", "space_group": "P4/mmm", "property": "magnetic moments under pressure", "method": {"name": "r²SCAN, from cells of slightly less and more volume with the shape and atoms relaxed, at 0 K", "program": "dft", "known_error": "In our tests of r²SCAN on three strongly magnetic metals, the net moment's fall with pressure was within 12% of the measured one in two of them, but three times too small in YFe₂, and in 29 crystals whose d ln m/d ln V was 1 or more, another meta-GGA found no magnetic order in half, and typically differed by a factor of two in the rest."}, "notes": ["The remaining notes are on the crystal's structure and ground state.", "r²SCAN puts the magnetic metals Cr, Fe and Co too low in energy beside many of their compounds, so one that has been made can seem unstable, most of all where that element is among its competing phases.", "r²SCAN can give a metal moments that are too large, or that the real one lacks, and can choose the wrong order."], "caution": "The crystal's structure or ground state is in some doubt; see the notes after the results.", "structure": {"cell": {"a": 3.205, "c": 16.629}, "sites": [["Zr", "1a", 0, 0, 0], ["Zr", "2g", 0, 0, 0.189], ["Zr", "2g", 0, 0, 0.3785], ["Fe", "2h", 0.5, 0.5, 0.0949], ["Fe", "2h", 0.5, 0.5, 0.2873], ["Ag", "1d", 0.5, 0.5, 0.5]], "relaxed_in": "r²SCAN", "starting_structure": "a guess, made by putting other elements into a known structure and scaling its cell"}, "values": {"log_moment_slope_with_log_volume": 2.62, "hydrostatic_bulk_modulus_GPa": 119}, "ground_state": {"method": "r²SCAN", "program": "dft", "energy_above_hull_meV_per_atom": 111, "magnetic_order": "antiferromagnetic", "kind_of_order_is_decided_in_this_method": false}, "notes_on_the_results": {"notes": ["With 2% less and more volume (steps of 0.02 in ln V), and the shape and atoms relaxed, in the same magnetic order, the pressure changes by +2.52 and −2.26 GPa, which is a bulk modulus of 119 GPa. Each 1% of volume changes a by 0.33% and c by 0.35%.", "The integral of the spin density's size, which is 0.87 μB per atom, changes by −4.91% when squeezed and by +5.57% when stretched, so d ln m/d ln V is 2.62.", "The remaining notes are on the crystal's structure and ground state.", "The magnetic order is undecided, since the lowest states are too close to rank with confidence."]}, "run_times": {"this_property": ["r²SCAN relaxation in a fixed cell, 5 runs (10 atoms, 484 k-points, spin-polarised): from 36 s (1 step) to 93 s (3 steps) on 16 vCPUs (Intel Xeon), summing to 5.2 min."]}}